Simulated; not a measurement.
{"formula": "BaTiS3", "space_group": "P2_1/m", "property": "electric field gradients and quadrupole couplings", "method": {"name": "r²SCAN+rVV10", "program": "dft", "known_error": "In our tests on 74 crystals, 83 quadrupole couplings of various elements lay typically 10% from the measured ones, and within 25% four times in five, though small ones can be far off."}, "notes": ["The gradients are for atoms at rest. Vzz is the tensor's principal value of largest size. A coupling is the size of eQVzz/h, for the isotope's tabulated quadrupole moment Q (Stone, IAEA, INDC(NDS)-0833, 2021). A site's number counts its element's sites in the structure's order.", "The remaining notes are on the crystal's structure and ground state.", "The gap in r²SCAN+rVV10 is typically 20 to 30% too narrow, by our tests."], "caution": "The crystal's structure or ground state is in some doubt; see the notes after the results.", "structure": {"cell": {"a": 6.195, "b": 6.494, "c": 6.13, "beta": 100.67}, "sites": [["Ba", "2e", 0.1512, 0.25, 0.3205], ["Ti", "2e", 0.5795, 0.25, 0.9421], ["S", "2e", 0.8876, 0.25, 0.8094], ["S", "4f", 0.3661, 0.5117, 0.7479]], "relaxed_in": "r²SCAN+rVV10", "starting_structure": "a calculated one from the Alexandria database"}, "values": {"sites": {"Ba": {"Vzz_1e21_V_per_m2": 7.86, "asymmetry": 0.27, "isotope": "137Ba", "quadrupole_coupling_size_MHz": 44.9, "highest_NQR_line_MHz": 22.7}, "Ti": {"Vzz_1e21_V_per_m2": 1.72, "asymmetry": 0.62, "Vzz_axis": "towards a neighbouring S", "isotope": "49Ti", "quadrupole_coupling_size_MHz": 10.3, "highest_NQR_line_MHz": 2.11}, "S1": {"Vzz_1e21_V_per_m2": -0.95, "asymmetry": 0.28, "isotope": "33S", "quadrupole_coupling_size_MHz": 1.59, "highest_NQR_line_MHz": 0.804}, "S2": {"Vzz_1e21_V_per_m2": 1.89, "asymmetry": 0.66, "isotope": "33S", "quadrupole_coupling_size_MHz": 3.16, "highest_NQR_line_MHz": 1.69}}}, "ground_state": {"method": "r²SCAN+rVV10", "program": "dft", "energy_above_hull_meV_per_atom": 37, "magnetic_order": "none"}, "notes_on_the_results": {"notes": ["The remaining notes are on the crystal's structure and ground state.", "The crystal lies 37 meV per atom above another structure of this formula, one from Alexandria in space group Cc.", "Another structure of this formula, one from the Materials Project in space group P6_3/mmc, lies 26 meV per atom below the crystal."]}, "run_times": {"this_property": ["r²SCAN+rVV10 single point with electric field gradients (10 atoms, 150 k-points): 22 s on 4 vCPUs (AMD EPYC)."]}}